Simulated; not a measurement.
{"formula": "Ba2ZnB2S6", "space_group": "C2/m", "property": "Bader charges", "method": {"name": "r²SCAN, with Bader's analysis of the density", "program": "our DFT code", "known_error": "In our tests on over 100 crystals, our DFT code's and VASP's mean charges of an element differed by 0.01 e in the median, and by about 0.3 e at most, in perchlorates, where our DFT code's match a calculation with all the electrons."}, "notes": ["Sites are numbered by element in the order of the structure's list, and are given only where an element's atoms differ by 0.05 e or more.", "A Bader charge is not an oxidation state: in a salt it's usually smaller, and in an alloy it also counts how the atoms share the space.", "Our own script averages the atoms' charges, and gives any maximum of the density on a bond between two like atoms of a non-metal or metalloid to those atoms.", "The remaining notes are on the crystal's structure and ground state.", "The gap in r²SCAN is typically 20 to 30% too narrow, by our tests."], "structure": {"cell": {"a": 11.6, "b": 6.363, "c": 7.447, "beta": 115.45}, "sites": [["Ba", "4i", 0.1999, 0, 0.7003], ["Zn", "2a", 0, 0, 0], ["B", "4i", 0.4537, 0, 0.2274], ["S", "4i", 0.2869, 0, 0.171], ["S", "8j", 0.0444, 0.2536, 0.2702]], "relaxed_in": "r²SCAN", "starting_structure": "a calculated one from the Alexandria database"}, "values": {"mean_charges_e": {"Ba": 1.53, "Zn": 1.03, "B": 1.76, "S": -1.27}, "charges_of_unlike_sites_e": {"S1": -1.31, "S2": -1.25}, "mean_basin_volumes_Å3": {"Ba": 26.3, "Zn": 12.6, "B": 4.5, "S": 29.0}}, "ground_state": {"method": "r²SCAN", "program": "our DFT code", "energy_above_hull_meV_per_atom": 91, "magnetic_order": "none"}, "run_times": {"this_property": ["Our DFT code, r²SCAN single point with Bader charges (11 atoms, 180 k-points): 27 s on 4 vCPUs (AMD EPYC)."]}}